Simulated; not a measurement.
{"formula": "Sc2Co3Si5", "space_group": "C2/c", "property": "magnetic ground state among collinear orders", "method": {"name": "r²SCAN", "program": "dft", "known_error": "On metals of V to Ni other than oxides and halides in our tests, it told rightly whether a magnet has a net moment or is an antiferromagnet in 82 of 96, made strong magnets' net moments 14% too large on average, and gave moments to 13 of 22 that have no magnetic order. Its competing phases and elements may have used one too. Put on one zero, their energies agreed within 0.13 meV per atom in nine of ten, but about one magnetic run in fifty ended in another state."}, "notes": ["The moments are spins alone, and a site's is that within a sphere whose radius is about 0.4 of its atom's shortest bond.", "A label such as Co1 counts that element's sites, in the structure's order.", "r²SCAN can give a metal moments that are too large, or that the real one lacks, and can choose the wrong order."], "caution": "Some of these results are doubtful; see the notes after them.", "values": {"magnetic_order": "antiferromagnetic", "kind_of_order_is_decided_in_this_method": false, "net_moment_μB_per_formula_unit": 0.0, "site_moments_μB": {"Co1": [0.49, -0.49], "Co2": [0.06, -0.06]}, "list_of_orders": [{"order": "the ground state's order (spins opposed in all of the Co1–Co1 pairs at 7.17 Å)", "energy_meV_per_magnetic_atom": -1.9}, {"order": "parallel spins", "energy_meV_per_magnetic_atom": 0}, {"order": "spins opposed in half of the Co1–Co1 pairs at 7.17 Å", "energy_meV_per_magnetic_atom": 0.7}, {"order": "no moments", "energy_meV_per_magnetic_atom": 27}]}, "structure": {"cell": {"a": 10.364, "b": 11.142, "c": 5.316, "beta": 118}, "sites": [["Sc", "8f", 0.2314, 0.1402, 0.2346], ["Co", "4e", 0, 0.5025, 0.25], ["Co", "8f", 0.0962, 0.1401, 0.6285], ["Si", "4e", 0, 0.0146, 0.25], ["Si", "4e", 0, 0.2728, 0.25], ["Si", "4e", 0, 0.7094, 0.25], ["Si", "8f", 0.1696, 0.4042, 0.1698]], "relaxed_in": "r²SCAN", "starting_structure": "a calculated one from the Materials Project"}, "ground_state": {"method": "r²SCAN", "program": "dft", "energy_above_hull_meV_per_atom": 0}, "notes_on_the_results": {"notes": ["By their coarse meshes of k-points, the list's energies can be several meV off.", "The magnetic order is undecided, since the lowest states are too close to rank with confidence. One of them has a net moment of 0.5 μB per formula unit, and the values are for another. Spins are parallel out to 5.32 Å, and opposed in all of the Co1–Co1 pairs at 7.17 Å and in all at 7.25 Å. The spins form alternating (010) layers, 5.6 Å apart.", "This is the lowest state found from ten collinear starts. The list's distances and energies, per magnetic atom, are from rougher runs with fewer k-points, on the structure relaxed from parallel spins. With the full k-points, and relaxed only where that promised a gain, this state lies 2.6 meV per magnetic atom below parallel spins. Relaxing this order promised next to no gain, so its structure is the one to which the parallel start relaxed. The atoms that count as magnetic here are 1/3 of the Co."]}}